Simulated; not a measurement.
{"formula": "La2Pd3Ag6", "space_group": "P-62m", "property": "plasma frequency and Fermi velocity", "method": {"name": "r²SCAN", "program": "The DFT code and BoltzTraP2 26.3.1", "known_error": "In our tests on 28 metals, its plasma frequencies missed the measured ones by 13% in the median and were mostly too high, most of all in the magnets Fe and FeSn, at 1.7 and 2.6 times the measured."}, "notes": ["BoltzTraP2 interpolated the bands from 528 irreducible k-points. The sums over the Fermi surface are at 300 K, without spin–orbit coupling. The plasma frequency is Drude's, unscreened. All electrons are taken to have one mean free path λ, which isn't calculated. Correlations that make electrons heavier are left out."], "structure": {"cell": {"a": 7.942, "c": 4.234}, "sites": [["La", "2c", "1/3", "2/3", 0], ["Pd", "3g", 0.4143, 0, 0.5], ["Ag", "3f", 0.2022, 0, 0], ["Ag", "3g", 0.7489, 0, 0.5]], "relaxed_in": "r²SCAN", "starting_structure": "a calculated one from the Alexandria database"}, "values": {"plasma_frequency_eV": 3.58, "rms_fermi_velocity_1e5_m_per_s": 5.29, "resistivity_times_mean_free_path_1e-16_ohm_m2": 21.9, "lowest_plasma_frequency_eV": 3.36, "highest_plasma_frequency_eV": 3.99, "resistivity_times_mean_free_path_along_best_axis_1e-16_ohm_m2": 18.3, "resistivity_times_mean_free_path_along_worst_axis_1e-16_ohm_m2": 24.4}, "ground_state": {"method": "r²SCAN", "program": "dft", "energy_above_hull_meV_per_atom": 82, "magnetic_order": "none"}, "notes_on_the_results": {"notes": ["The plasma frequency is 3.36 eV in the ab plane and 3.99 along c, with a root mean square of 3.58. On their own k-mesh, these sums have 0.37 states per eV and atom at the Fermi level.", "The resistivity times λ is 24.4 × 10⁻¹⁶ Ω m² in the ab plane and 18.3 along c, with a harmonic mean of 21.9."]}, "run_times": {"this_property": ["r²SCAN single point with band energies (11 atoms, 225 k-points, bands at 42 k-points): 58 s on 4 vCPUs (Intel Xeon).", "r²SCAN single point with band energies, 6 runs (11 atoms, 225 k-points): from 9 s (bands at 108 k-points) to 91 s (bands at 320 k-points) on 16 vCPUs, summing to 5.0 min.", "BoltzTraP2, band interpolation and Boltzmann transport, 4 runs (11 atoms, 5 bands): from 5 s (42 irreducible k-points) to 8 s (528 irreducible k-points) on 4 vCPUs (AMD EPYC), summing to 24 s.", "Together these used 85 vCPU-minutes."]}}